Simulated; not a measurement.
{"formula": "LiPaZrSe4", "space_group": "Imma", "property": "Bader charges", "method": {"name": "r²SCAN+rVV10, with Bader's analysis of the density", "program": "our DFT code", "known_error": "In our tests on over 100 crystals, our DFT code's and VASP's mean charges of an element differed by 0.01 e in the median, and by about 0.3 e at most, in perchlorates, where our DFT code's match a calculation with all the electrons."}, "notes": ["A Bader charge is not an oxidation state: in a salt it's usually smaller, and in an alloy it also counts how the atoms share the space.", "Our own script averages the atoms' charges, and gives any maximum of the density on a bond between two like atoms of a non-metal or metalloid to those atoms.", "Electrons between the atoms, as in an electride, count as an atom's unless the density has a maximum there.", "The values leave out spin–orbit coupling.", "The remaining notes are on the crystal's structure and ground state.", "Few compounds of Pa have been made, so a missing competing phase is likelier than usual.", "A partly filled 5f shell has several states in r²SCAN, and a calculation can end in one that is up to 0.1 eV per atom above the lowest, with another gap and another ranking of the magnetic orders.", "r²SCAN puts the filled 5f levels of protactinium too high and the empty ones too low, which can close a gap, and then makes its magnetic order unreliable.", "r²SCAN+rVV10 can give a metal moments that are too large, or that the real one lacks, and can choose the wrong order."], "caution": "The crystal's structure or ground state is in some doubt; see the notes after the results.", "values": {"mean_charges_e": {"Li": 0.89, "Pa": 2.06, "Zr": 1.87, "Se": -1.2}, "mean_basin_volumes_Å3": {"Li": 3.9, "Pa": 21.2, "Zr": 14.6, "Se": 35.5}}, "structure": {"cell": {"a": 7.754, "b": 8.336, "c": 11.252}, "sites": [["Li", "4e", 0, 0.25, 0.6382], ["Pa", "4a", 0, 0, 0], ["Zr", "4c", 0.25, 0.25, 0.25], ["Se", "8h", 0, 0.0184, 0.2528], ["Se", "8i", 0.2512, 0.25, 0.0073]], "relaxed_in": "r²SCAN+rVV10", "starting_structure": "a calculated one from the Alexandria database"}, "ground_state": {"method": "r²SCAN+rVV10", "program": "our DFT code", "energy_above_hull_meV_per_atom": 71, "magnetic_order": "ferromagnetic"}, "notes_on_the_results": {"notes": ["The remaining notes are on the crystal's structure and ground state.", "The ground state's moments on protactinium are the spins alone, without the orbital moments that spin–orbit coupling brings. The real moments on protactinium, and their order, may be quite different, or they may vanish.", "Spin–orbit coupling takes the ground state's density of states at the Fermi level from 0.43 to 0.57 per eV per atom."]}, "run_times": {"this_property": ["Our DFT code, r²SCAN+rVV10 single point with Bader charges (14 atoms, 288 k-points, spin-polarised): 1.7 min on 16 vCPUs (Intel Xeon)."]}}